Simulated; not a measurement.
{"formula": "BaV2As2", "space_group": "I4/mmm", "property": "electric field gradients and quadrupole couplings", "method": {"name": "r²SCAN", "program": "dft", "known_error": "In our tests on 74 crystals, none a known magnet or with a U, 83 quadrupole couplings lay typically 10% from the measured ones, but small ones can be far off, and in four salts with nearly degenerate d orbitals Fe's Mössbauer splittings were mostly 1.6 to 3 times too large."}, "notes": ["The gradients are for atoms at rest. Vzz is the tensor's principal value of largest size. A coupling is the size of eQVzz/h, for the isotope's tabulated quadrupole moment Q (Stone, IAEA, INDC(NDS)-0833, 2021).", "The gradients are those of the magnetic state, whose order, uneven filling of the orbitals or slight distortion can give a site a gradient or an asymmetry that the structure's symmetry forbids. Where it makes a site's atoms differ, the largest is given. An NQR line leaves out the hyperfine field of that order, which would split it.", "The remaining notes are on the crystal's structure and ground state.", "r²SCAN's large moments on V made several metals' volumes over 5% too large in our tests."], "caution": "Some of these results are doubtful; see the notes after them.", "values": {"sites": {"Ba": {"Vzz_1e21_V_per_m2": -9.62, "asymmetry": 0.0, "isotope": "137Ba", "quadrupole_coupling_size_MHz": 54.9, "highest_NQR_line_MHz": 27.4}, "V": {"Vzz_1e21_V_per_m2": 0.7, "asymmetry": 0.0, "isotope": "51V", "quadrupole_coupling_size_MHz": 0.88, "highest_NQR_line_MHz": 0.189}, "As": {"Vzz_1e21_V_per_m2": 1.53, "asymmetry": 0.0, "Vzz_axis": "along c", "isotope": "75As", "quadrupole_coupling_size_MHz": 11.5, "highest_NQR_line_MHz": 5.75}}}, "structure": {"cell": {"a": 3.998, "c": 13.9}, "sites": [["Ba", "2a", 0, 0, 0], ["V", "4d", 0, 0.5, 0.25], ["As", "4e", 0, 0, 0.3608]], "relaxed_in": "r²SCAN", "starting_structure": "a calculated one from the Alexandria database"}, "ground_state": {"method": "r²SCAN", "program": "dft", "energy_above_hull_meV_per_atom": 0, "magnetic_order": "antiferromagnetic"}, "notes_on_the_results": {"notes": ["By Löwdin's projections, As's p orbital along the axis of Vzz holds 1.31 electrons, and the two across it 1.34 each on average. These counts move charge from anions to cations, so they compare only between sites with like neighbours, and to about 0.03 electron. In our tests an imbalance of under 0.2 electron followed the gradient poorly.", "At Ba and V, a coarser mesh of k-points may change the gradient by up to a quarter, or by 0.04 × 10²¹ V/m² where it is small.", "The remaining notes are on the crystal's structure and ground state.", "Only some starts reach its moments, and DFT often gives such a metal moments that the real one lacks, so this one's may not be real."]}, "run_times": {"this_property": ["r²SCAN single point with electric field gradients, 2 runs (10 atoms, spin-polarised): 25 s (864 k-points) and 35 s (1,800 k-points) on 16 vCPUs (AMD EPYC).", "r²SCAN single point (10 atoms, 512 k-points, spin-polarised): 19 s on 16 vCPUs (AMD EPYC).", "Together these used 21 vCPU-minutes."]}}